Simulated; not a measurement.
{"formula": "La2SF4", "space_group": "P4_2/mnm", "property": "orbital make-up of the electronic states", "method": {"name": "r²SCAN, with Löwdin's projections of the states", "program": "our DFT code", "known_error": "In our tests on 61 crystals, our DFT code and VASP agreed within 0.05 eV on a centre and 1 point on a share nine times in ten, but another choice of orbitals often changes a share by 10 to 60% of itself, and typically moves a centre by 0.1 eV, or by 0.3 for an early metal's d and 0.7 for a metal's p."}, "notes": ["Our DFT code projects the states on free atoms' orbitals, made orthogonal by Löwdin's method, and our own script averages over energy, so counts and shares are approximate.", "A shell's centre is the mean energy of the middle 80% of its filled states, over all its element's atoms, and its marks are the means around their 10% and 90% points. Its count includes its share of the bonds, so a formally empty shell has one too.", "What a shell has below the lowest energy that is counted, as in the 2s bands of N, O and F, is left out, so its count can be short.", "Energies are from the valence-band top, and states are counted down to −12 eV. A shell may have gaps between its marks, so its centre is a mean and needn't be a level. Weight in a distant band can pull a mark far out, and the centre too.", "The shares of the highest filled and the lowest empty state are means over any states that are degenerate with them. Those within 0.3 eV can differ, since a flatter band nearby can outweigh that state.", "The rest of the states lies in shells that aren't named, such as most elements' outer s, or in no orbital, as between the atoms. Most metals' empty p shells aren't projected on, so their neighbours' counts and shares take in part of that weight.", "The d shell of La is wide enough to take in part of the neighbours' states, so its weight in the filled states can be too high.", "The f shell of La is empty in the free atom, so its count is mixed in from other states, and its weight in the filled states depends much on the projection.", "r²SCAN puts the empty f levels of La too low, so their share of the lowest empty states can be too high.", "The remaining notes are on the crystal's structure and ground state.", "The gap of a halide in r²SCAN is typically 25 to 35% too narrow, by our tests."], "caution": "The crystal's structure or ground state is in some doubt; see the notes after the results.", "structure": {"cell": {"a": 7.479, "c": 3.999}, "sites": [["La", "4f", 0.2804, 0.2804, 0], ["S", "2a", 0, 0, 0], ["F", "8i", 0.1671, 0.5894, 0]], "relaxed_in": "r²SCAN", "starting_structure": "a calculated one from the Alexandria database"}, "values": {"filled_shells": {"La 5d": {"electrons_per_atom": 1.1, "centre_eV": -3.41, "lower_mark_eV": -7.1, "upper_mark_eV": -0.6}, "La 4f": {"electrons_per_atom": 0.2, "centre_eV": -2.63, "lower_mark_eV": -4.5, "upper_mark_eV": -0.3}, "S 3p": {"electrons_per_atom": 4.7, "centre_eV": -0.65, "lower_mark_eV": -1.5, "upper_mark_eV": -0.2}, "F 2p": {"electrons_per_atom": 5.5, "centre_eV": -3.73, "lower_mark_eV": -4.7, "upper_mark_eV": -2.7}}, "shares_within_0.3_eV_of_the_valence_band_top_percent": {"S 3p": 81, "La 5d": 7, "F 2p": 6, "La 4f": 3, "the rest": 3}, "shares_within_0.3_eV_of_the_conduction_band_bottom_percent": {"La 4f": 82, "La 5d": 14, "F 2p": 1, "the rest": 2}, "shares_of_the_highest_filled_state_percent": {"S 3p": 88, "La 4f": 6, "La 5d": 5, "the rest": 2}, "shares_of_the_lowest_empty_state_percent": {"La 4f": 59, "La 5d": 34, "F 2p": 2, "the rest": 5}}, "ground_state": {"method": "r²SCAN", "program": "our DFT code", "energy_above_hull_meV_per_atom": 6, "magnetic_order": "none"}, "notes_on_the_results": {"notes": ["The remaining notes are on the crystal's structure and ground state.", "Another structure of this formula, one from OQMD in space group R-3m, lies 6 meV per atom below the crystal."]}, "run_times": {"this_property": ["Our DFT code, r²SCAN single point with density of states (14 atoms, 112 k-points, 896-point k-mesh for the density of states): 16 s on 16 vCPUs (AMD EPYC)."]}}